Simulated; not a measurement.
{"formula": "Sr4Pd4Si3", "space_group": "C2/c", "property": "electric field gradients and quadrupole couplings", "method": {"name": "r²SCAN", "program": "our DFT code", "known_error": "In our tests on 74 crystals, 83 quadrupole couplings of various elements lay typically 10% from the measured ones, and within 25% four times in five, though small ones can be far off."}, "notes": ["The gradients are for atoms at rest. Vzz is the tensor's principal value of largest size. A coupling is the size of eQVzz/h, for the isotope's tabulated quadrupole moment Q (Stone, IAEA, INDC(NDS)-0833, 2021). A site's number counts its element's sites in the structure's order."], "caution": "Some of these results are doubtful; see the notes after them.", "values": {"sites": {"Sr1": {"Vzz_1e21_V_per_m2": -7.18, "asymmetry": 0.88, "isotope": "87Sr", "quadrupole_coupling_size_MHz": 52.9, "highest_NQR_line_MHz": 8.24}, "Sr2": {"Vzz_1e21_V_per_m2": -4.46, "asymmetry": 0.19, "isotope": "87Sr", "quadrupole_coupling_size_MHz": 32.9, "highest_NQR_line_MHz": 5.46}, "Pd1": {"Vzz_1e21_V_per_m2": 13.8, "asymmetry": 0.14, "Vzz_axis": "at 90° to its shortest bond (to Si)", "isotope": "105Pd", "quadrupole_coupling_size_MHz": 220, "highest_NQR_line_MHz": 65.7}, "Pd2": {"Vzz_1e21_V_per_m2": 13.0, "asymmetry": 0.28, "Vzz_axis": "at 83° to its shortest bond (to Si)", "isotope": "105Pd", "quadrupole_coupling_size_MHz": 208, "highest_NQR_line_MHz": 61.5}, "Si1": {"Vzz_1e21_V_per_m2": -1.37, "asymmetry": 0.53}, "Si2": {"Vzz_1e21_V_per_m2": -2.18, "asymmetry": 0.87}}}, "structure": {"cell": {"a": 21.85, "b": 6.058, "c": 7.984, "beta": 110.2}, "sites": [["Sr", "8f", 0.0693, 0.1264, 0.1791], ["Sr", "8f", 0.1697, 0.383, 0.9142], ["Pd", "8f", 0.0581, 0.3702, 0.5296], ["Pd", "8f", 0.2208, 0.139, 0.3296], ["Si", "4e", 0, 0.6001, 0.25], ["Si", "8f", 0.1805, 0.1253, 0.5829]], "relaxed_in": "r²SCAN", "starting_structure": "a guess, made by putting other elements into another crystal's structure, and relaxing or resizing it with learned potentials"}, "ground_state": {"method": "r²SCAN", "program": "our DFT code", "energy_above_hull_meV_per_atom": 43, "magnetic_order": "none"}, "notes_on_the_results": {"notes": ["By Löwdin's projections, Pd1's d orbitals hold 9.34 electrons, and dxy + dx²−y² − (dxz + dyz)/2 − dz² is −0.11, with z along the axis of Vzz; Pd2's d orbitals hold 9.29 electrons, and dxy + dx²−y² − (dxz + dyz)/2 − dz² is −0.19, with z along the axis of Vzz. These counts move charge from anions to cations, so they compare only between sites with like neighbours, and to about 0.03 electron. A positive imbalance makes Vzz more positive, but uneven p orbitals, which aren't counted, often outweigh it.", "The gradient at Pd1 and Pd2 is what is left of large parts that cancel. In our repeats of gradients over 0.3 × 10²¹ V/m² that passed our other checks, our DFT code's and VASP's sizes differed by over a quarter at 3 of 36 sites of Pd and 12 of 55 of Pt.", "At Sr1, Sr2, Si1 and Si2, a coarser mesh of k-points may change the gradient by up to a quarter, or by 0.04 × 10²¹ V/m² where it is small.", "Where the asymmetry is near 1, Vzz's sign and axis say little."]}, "run_times": {"this_property": ["Our DFT code, r²SCAN single point with electric field gradients, 2 runs (22 atoms): 16 s (200 k-points) and 46 s (384 k-points) on 16 vCPUs (AMD EPYC).", "Our DFT code, r²SCAN single point (22 atoms, 200 k-points): 54 s on 16 vCPUs (Intel Xeon).", "Together these used 31 vCPU-minutes."]}}